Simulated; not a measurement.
{"formula": "Pd4SnGe3", "space_group": "Pm", "property": "Bader charges", "method": {"name": "r²SCAN, with Bader's analysis of the density", "program": "our DFT code", "known_error": "In our tests on over 100 crystals, our DFT code's and VASP's mean charges of an element differed by 0.01 e in the median, and by about 0.3 e at most, in perchlorates, where our DFT code's match a calculation with all the electrons."}, "notes": ["Sites are numbered by element in the order of the structure's list, and are given only where an element's atoms differ by 0.05 e or more.", "A Bader charge is not an oxidation state: in a salt it's usually smaller, and in an alloy it also counts how the atoms share the space.", "Our own script averages the atoms' charges, and gives any maximum of the density on a bond between two like atoms of a non-metal or metalloid to those atoms.", "Electrons between the atoms, as in an electride, count as an atom's unless the density has a maximum there.", "The values leave out spin–orbit coupling."], "values": {"mean_charges_e": {"Pd": -0.42, "Sn": 0.66, "Ge": 0.34}, "charges_of_unlike_sites_e": {"Pd1": -0.38, "Pd2": -0.4, "Pd3": -0.44, "Pd4": -0.45, "Ge1": 0.38, "Ge2": 0.29, "Ge3": 0.34}, "mean_basin_volumes_Å3": {"Pd": 17.6, "Sn": 18.3, "Ge": 15.8}}, "structure": {"cell": {"a": 5.906, "b": 3.623, "c": 6.36, "beta": 90.21}, "sites": [["Pd", "1a", 0, 0, 0], ["Pd", "1a", 0.4888, 0, 0.894], ["Pd", "1b", 0.014, 0.5, 0.3645], ["Pd", "1b", 0.4867, 0.5, 0.4952], ["Sn", "1a", 0.812, 0, 0.6066], ["Ge", "1a", 0.3138, 0, 0.2674], ["Ge", "1b", 0.1913, 0.5, 0.775], ["Ge", "1b", 0.6901, 0.5, 0.1114]], "relaxed_in": "r²SCAN", "starting_structure": "a calculated one from the Open Quantum Materials Database"}, "ground_state": {"method": "r²SCAN", "program": "our DFT code", "energy_above_hull_meV_per_atom": 16, "magnetic_order": "none"}, "run_times": {"this_property": ["Our DFT code, r²SCAN single point with Bader charges (8 atoms, 660 k-points): 26 s on 16 vCPUs (AMD EPYC)."]}}